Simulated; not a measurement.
{"formula": "Cu2NiGeO4", "space_group": "Fmm2", "property": "magnetic ground state among collinear orders", "method": {"name": "r²SCAN+U (U = 2.4 eV on Ni)", "program": "dft", "known_error": "On oxides and halides with a U in our tests, it told rightly whether a magnet has a net moment or is an antiferromagnet in 158 of 184, missed measured ordered moments by 0.3 μB on average, and gave an order to 10 of 11 that really have none. Its competing phases and elements may have used any of our builds. Put on one zero, their energies agreed within 0.13 meV per atom in nine of ten, but about one magnetic run in fifty ended in another state."}, "notes": ["The moments are spins alone, and a site's is that within a sphere whose radius is about 0.4 of its atom's shortest bond.", "A label such as O1 counts that element's sites, in the structure's order.", "Moments that are too large can reverse the polarisation's sign, as they do in iron.", "r²SCAN binds monovalent Cu in oxides too weakly against divalent Cu and the metal, by about 0.1 eV for each Cu atom in our test against measurement. So it makes Cu₂O unstable against CuO and Cu, though the real one is stable."], "caution": "Some of these results are doubtful; see the notes after them.", "structure": {"cell": {"a": 6.141, "b": 6.515, "c": 9.265}, "sites": [["Cu", "8b", 0.25, 0.25, 0], ["Ni", "4a", 0, 0, 0.2225], ["Ge", "4a", 0, 0, 0.7597], ["O", "8c", 0, 0.2193, 0.6481], ["O", "8d", 0.2441, 0, 0.8617]], "relaxed_in": "r²SCAN+U (U = 2.4 eV on Ni)", "starting_structure": "a calculated one from the Alexandria database"}, "values": {"magnetic_order": "ferromagnetic", "kind_of_order_is_decided_in_this_method": false, "net_moment_μB_per_formula_unit": 2.03, "magnetisation_T": 0.26, "site_moments_μB": {"Cu": 0.1, "Ni": 1.57, "O1": 0.04, "O2": 0.05}, "spin_polarisation_at_fermi_level_percent": -84, "list_of_orders": [{"order": "parallel spins", "energy_meV_per_magnetic_atom": 0}, {"order": "spins opposed in half of the Ni–Ni pairs at 4.48 Å, half at 5.56 Å and half at 5.66 Å", "energy_meV_per_magnetic_atom": 2.2}, {"order": "spins opposed in half of the Ni–Ni pairs at 4.48 Å, half at 5.56 Å and none at 5.66 Å", "energy_meV_per_magnetic_atom": 2.4}, {"order": "spins opposed in none of the Ni–Ni pairs at 4.48 Å, all at 5.56 Å and all at 5.66 Å", "energy_meV_per_magnetic_atom": 4.2}, {"order": "spins opposed in all of the Ni–Ni pairs at 4.48 Å, none at 5.56 Å and all at 5.66 Å", "energy_meV_per_magnetic_atom": 5.9}]}, "ground_state": {"method": "r²SCAN+U", "program": "dft", "energy_above_hull_meV_per_atom": 217}, "notes_on_the_results": {"notes": ["By their coarse meshes of k-points, the list's energies can be several meV off.", "The polarisation is averaged over about 0.1 eV, and is negative since it favours the minority spin.", "Another structure of this formula, one built by analogy with a form of Cu₂NiSnO₄, in space group P2/m, lies 210 meV per atom below the crystal.", "The magnetic order is undecided, since the lowest states are too close to rank with confidence. One of them has opposed spins and no net moment, and the values are for another.", "This is the lowest state found from 13 collinear starts. The list's distances and energies, per Ni, are from rougher runs with fewer k-points, on the structure relaxed from parallel spins. With the full k-points, and relaxed only where that promised a gain, the best other state of short period lies 3.4 meV per Ni higher. An order that turns over less often, as with two layers up and two down, or unevenly, as with one spin in four, lies closer to parallel spins, at +2.6 meV per Ni with the full k-points, but isn't counted as the best other state. The list leaves out further states, from +4.3 up.", "The electrons with a U may settle in several states, and this is the lowest that a search found in this cell.", "The crystal comes out as a metal with its U, which suits insulators: a U favours moments, and an order of charges or orbitals that would open a gap can be missed."]}}